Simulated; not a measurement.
{"formula": "Ca3AgGa2", "space_group": "P4/mmm", "property": "relaxed structure and formation energy", "method": {"name": "r²SCAN", "program": "dft", "known_error": "On alloys and other crystals with few anions or none in our tests, it missed measured formation enthalpies by 0.05 eV per atom and volumes by 1.5% on average. Its competing phases and elements may have used any of our builds. Put on one zero, their energies agreed within 0.13 meV per atom in nine of ten, but about one magnetic run in fifty ended in another state."}, "notes": ["A learned potential took the relaxation's first steps, and DFT finished it. No distortion of lower symmetry was looked for, except any that an order of spins or orbitals brings, so the crystal may be unstable against one.", "The hull is built from a list of measured and predicted phases of these elements, in the same method. Most of those were relaxed by a learned potential and then loosely by DFT, which in a few left the potential's cell as it was.", "In our tests the cohesive energies of 22 transition metals missed by 0.4 eV per atom on average, and a compound carries its elements' errors in proportion.", "The states at the Fermi level are averaged over about 0.1 eV.", "A label such as Ca1 counts that element's sites, in the structure's order.", "The formation energy is relative to fcc Ca, fcc Ag and α-Ga.", "Our list of phases has no other structure of this formula, so none was compared."], "values": {"formation_energy_eV_per_atom": -0.415, "energy_above_hull_meV_per_atom": 43, "cohesive_energy_eV_per_atom": 2.88, "band_gap_eV": 0.0, "states_at_fermi_level_per_eV_per_atom": 0.47, "unenhanced_sommerfeld_coefficient_mJ_per_K2_per_mol_of_atoms": 1.12, "density_g_per_cm3": 4.15, "volume_Å3_per_atom": 24.53, "magnetic_order": "none", "dimensions_of_bonding": 3, "is_polar": false, "nearest_neighbours_Å": {"Ca–Ga": 3.14, "Ca–Ag": 3.2}, "neighbours": {"Ca1": "8 Ga at 3.14 Å and 6 Ca (2 at 3.61 and 4 at 3.66 Å)", "Ca2": "4 Ga at 3.18 Å, 4 Ag at 3.20 Å and 6 Ca (1 at 3.61, 4 at 3.66 and 1 at 3.75 Å)", "Ag": "8 Ca at 3.20 Å and 4 Ag at 3.66 Å", "Ga": "8 Ca (4 at 3.14 and 4 at 3.18 Å)"}, "shortest_distances_of_other_pairs_Å": {"Ga–Ga": 3.54, "Ag–Ga": 3.72}, "lowest_mixture_of_other_formulas": [{"formula": "Ca8Ga7", "space_group": "P2_13", "share_of_atoms": 0.625, "formation_energy_eV_per_atom": -0.519, "structure_is_by_analogy": true}, {"formula": "CaAg", "space_group": "Cmcm", "share_of_atoms": 0.25, "formation_energy_eV_per_atom": -0.306, "structure_is_from": "the Materials Project"}, {"formula": "CaAgGa", "space_group": "Imm2", "share_of_atoms": 0.125, "formation_energy_eV_per_atom": -0.464, "structure_is_by_analogy": true}], "energy_above_that_mixture_meV_per_atom": 43}, "structure": {"cell": {"a": 3.662, "c": 10.979}, "sites": [["Ca", "1a", 0, 0, 0], ["Ca", "2g", 0, 0, 0.3292], ["Ag", "1d", 0.5, 0.5, 0.5], ["Ga", "2h", 0.5, 0.5, 0.1613]], "relaxed_in": "r²SCAN", "before_relaxation": {"source": "a calculated one from the Alexandria database", "space_group": "P4/mmm", "cell": {"a": 3.711, "c": 10.91}, "sites": [["Ca", "1a", 0, 0, 0], ["Ca", "2g", 0, 0, 0.3272], ["Ag", "1d", 0.5, 0.5, 0.5], ["Ga", "2h", 0.5, 0.5, 0.159]]}}, "notes_on_the_results": {"notes": ["No moments survive from a start with parallel spins."]}, "run_times": {"relaxation_and_ground_state": ["The learned potential PET-MAD, first guess at the structure, which DFT may not use (6 atoms): 13 s on 4 vCPUs (AMD EPYC).", "r²SCAN single point, 4 runs (6 atoms): from 6 s (200 k-points, light settings) to 21 s (64 k-points, spin-polarised) on 4 vCPUs (Intel Xeon), summing to 52 s.", "r²SCAN relaxation (6 atoms, 256 k-points, 5 steps): 17 s on 4 vCPUs (Intel Xeon).", "r²SCAN relaxation (6 atoms, 588 k-points, 5 steps): 8 s on 16 vCPUs (Intel Xeon).", "r²SCAN single point with band energies (6 atoms, 288 k-points, bands at 149 k-points): 26 s on 4 vCPUs (Intel Xeon).", "Together these used 9.3 vCPU-minutes."]}}